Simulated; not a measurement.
{"material": "amorphous In₈₅Ge₁₅ oxide", "nominal_atomic_percent": {"Ge": 5.83, "In": 33.01, "O": 61.17}, "how_its_cells_were_made": "The learned potential PET-MAD-S 1.6 cooled 6 melts of about 103 atoms (starting temperature 2900 to 3500 K) at 65 to 210 K/ps, with its pressure corrected to DFT's, to 45% of their starting temperature, and then to 300 K in a few ps. VASP, in r²SCAN+rVV10 without spin, then relaxed each glass's atoms and volume at 0 K. Springs kept the hot anions from pairing. So fast a quench leaves more disorder than a real glass has, and the composition may really crystallise or unmix.", "cell": "Number 5 of 6. One cell's values scatter about the glass's.", "atoms_in_the_cell": {"Ge": 6, "In": 34, "O": 63}, "structure": {"method": "A learned potential's quench, last relaxed in r²SCAN+rVV10 by our DFT code.", "cubic_cell_side_angstrom": 11.057, "positions_angstrom": {"Ge": [[8.21, 9.54, 1.33], [0.21, 5.64, 2.6], [3.98, 2.15, 10.66], [3.74, 1.93, 4.99], [4.67, 9.41, 7.94], [0.43, 2.4, 8.75]], "In": [[1.4, 7.05, 5.53], [3.88, 9.2, 4.59], [8.06, 5.25, 1.2], [0.69, 1.54, 3.04], [1.81, 9.12, 2.36], [0.72, 5.6, 8.51], [7.25, 9.05, 6.59], [4.07, 6.29, 6.86], [3.31, 4.94, 3.99], [6.26, 1.29, 8.39], [10.93, 7.66, 0.15], [8.94, 3.32, 3.76], [1.37, 0.12, 10.61], [10.27, 9.51, 4.37], [8.49, 7.27, 9.59], [10.58, 8.96, 7.64], [3.55, 3.25, 7.77], [5.25, 3.27, 2.25], [6.47, 3.51, 5.83], [5.55, 7.32, 0.64], [5.21, 10.55, 1.14], [10.69, 2.98, 0.5], [6.24, 5.27, 8.58], [7.2, 7.97, 3.63], [0.96, 3.53, 5.82], [6.54, 0.2, 4.15], [2.49, 8.09, 9.63], [7.55, 1.88, 0.9], [9.15, 6.03, 6.2], [1.85, 10.97, 7.16], [8.83, 3.49, 8.78], [9.33, 1.08, 6.17], [8.73, 10.89, 9.78], [2.75, 5.16, 0.35]], "O": [[5.93, 9.21, 4.89], [6.68, 6.58, 2.2], [6.86, 9.87, 2.58], [10.32, 2.6, 7.4], [9.07, 8.61, 2.64], [0.07, 5.4, 6.49], [2.92, 4.48, 5.99], [10.5, 1.24, 9.91], [3.56, 6.94, 4.89], [2.45, 2.6, 3.81], [7.32, 3.65, 2.32], [5.45, 7.86, 7.63], [1.77, 1.24, 8.84], [8.41, 4.27, 5.48], [4.34, 1.75, 8.99], [3.58, 0.6, 0.35], [8.52, 9.07, 8.29], [4.17, 5.06, 8.66], [10.53, 7.32, 8.9], [5.89, 5.37, 6.48], [9.81, 2.3, 2.23], [1.39, 6.38, 10.32], [9.24, 8.98, 10.89], [6.65, 9.07, 0.29], [1.11, 1.56, 1.02], [3.42, 9.67, 6.7], [0.63, 7.28, 2.12], [1.17, 9.67, 8.75], [8.47, 10.35, 5.22], [1.17, 5.4, 4.07], [9.47, 6.22, 0.13], [4.91, 2.19, 6.46], [10.67, 2.29, 4.78], [5.39, 3.0, 0.21], [5.98, 1.21, 2.23], [8.42, 5.6, 8.19], [10.83, 3.87, 9.64], [8.54, 3.41, 10.9], [4.0, 9.53, 9.52], [7.86, 7.41, 5.48], [7.61, 1.84, 4.93], [3.96, 4.93, 2.06], [6.8, 0.65, 10.34], [9.59, 5.3, 2.93], [0.34, 10.55, 2.99], [10.52, 7.92, 5.76], [1.53, 3.66, 7.95], [0.87, 4.53, 1.41], [2.68, 3.31, 10.52], [2.37, 1.69, 6.19], [6.88, 3.29, 8.1], [8.75, 0.12, 0.95], [3.92, 9.28, 2.37], [3.71, 7.02, 0.01], [10.95, 10.67, 6.37], [1.4, 9.21, 0.29], [5.97, 10.49, 7.51], [2.18, 7.06, 7.61], [4.37, 0.38, 4.41], [8.34, 0.96, 8.03], [1.77, 8.87, 4.46], [4.87, 3.33, 4.27], [6.8, 6.19, 10.38]]}}, "density": {"method": "The volume that VASP's r²SCAN+rVV10 gave after the learned potential's quench.", "known_error": "It was 4% from the measured density (root mean square) in 45 oxide glasses and dense films.", "g_per_cm3": 6.57}, "thermal_conductivity": {"method": "Calculated by the harmonic theory of Allen and Feldman, in r²SCAN+rVV10 without spin, by our plane-wave PAW DFT code. That relaxed the cell's atoms again at its volume, to 0.003 eV/Å, and found its force constants by perturbation theory, at 500 eV and Γ. They were interpolated to 4×4×4 wavevectors, with the long-ranged forces of the Born charges. A mode's diffusivity sums its couplings to the others by the heat flux, and we gave that sum's delta function a Gaussian's standard deviation of 0.99 meV, which is four spacings of the lower half of the modes. The modes have Bose–Einstein statistics, and the structure is frozen at every temperature. Anharmonicity, the long free paths of sound waves, any electrons' heat and a film's interfaces are left out.", "known_error": "It usually reads low, and it failed its check on films. For about 55 bulk oxide glasses at room temperature, it gave a median 0.8 of the measured value, and 0.65 to 1.1 for eight in ten. About a quarter of those were measured as diffusivities, which we multiplied by our own heat capacities. For 19 oxide and nitride films the median was 0.8 too, but that range was 0.5 to 1.6, and it predicted the changes between one laboratory's films no better than assuming none. In–Zn and In–Ga–Zn oxides read 0.45 to 0.75, and no oxide of Hf or Zr could be checked. Other temperatures are nearly unchecked, and the cold values can be much lower still, as Si₃N₄'s was at 100 K.", "at_300_k_w_per_m_k": 0.735, "along_x_y_and_z_at_300_k_w_per_m_k": [0.754, 0.712, 0.74], "by_temperature_w_per_m_k": {"100 K": 0.414, "150 K": 0.543, "200 K": 0.633, "250 K": 0.694, "300 K": 0.735, "400 K": 0.786, "500 K": 0.812, "600 K": 0.828}}, "dielectric_response": {"method": "Perturbation theory in r²SCAN+rVV10 by our DFT code, on a shifted 2×2×2 mesh, with the ions' part from the harmonic modes at Γ. One soft mode can dominate that part in a cell.", "known_error": "These weren't themselves checked against measurements. In 356 oxide cells both constants were a median 2% above those of a method in VASP, whose static constant erred by about 25% against measured oxides. That one was 1.6 to 1.8 times too high for five of nine films with much La or Zr, and only 0.4 to 0.6 of the four highest measured constants, those of Nb₂O₅, SrTa₂O₆, LaLuO₃ and a bismuth borate.", "electronic_dielectric_constant": 4.32, "static_dielectric_constant": 17.3, "mean_born_charges_e": {"Ge": 3.41, "In": 3.28, "O": -2.09}}, "notes_on_the_results": {"remarks": ["1 of the 6 melts showed Bragg peaks at first, and ended amorphous only when cooled again, faster."]}, "run_times": ["r²SCAN+rVV10 relaxation, perturbation theory with a field and Allen–Feldman sums in our DFT code (103 atoms): 825 s on 16 vCPUs (AMD EPYC)."]}